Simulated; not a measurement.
{"formula": "KGdNiO3", "space_group": "Cmcm", "property": "refractive index and optical absorption", "method": {"name": "r²SCAN+U by independent particles, moved to HSE06's gap, without excitons, local fields, phonons or spin–orbit coupling", "program": "dft", "known_error": "We have no test on magnets, and in our tests on 54 other crystals with direct gaps over 1.2 eV, it missed the refractive index measured below the gap by 3% on average."}, "notes": ["In a magnet one shift for all transitions is crude, and those within an ion's own shell, which colour many such crystals, are missing. Its magnetic order, with its orbitals, has less symmetry than the given structure, and so adds to any difference between polarisations. Domains, or warmth, would average that part out. r²SCAN+U misplaces the f levels of Gd, so the transitions from or to them are unreliable.", "The onsets share the error of HSE06's gap. In our tests on 44 magnetic insulators of 3d metals, HSE06 missed the measured gap, mostly an edge of absorption, by 0.7 eV on average, and was usually too wide.", "The remaining notes are on the crystal's structure and ground state.", "In our tests on oxides, the gap in r²SCAN with a U missed measured ones by 0.5 eV on average, and was about as often too wide as too narrow.", "r²SCAN+U can choose the wrong magnetic order, or give one to a crystal that really has none."], "caution": "Some of these results are doubtful; see the notes after them.", "values": {"refractive_index_at_long_wavelengths": 1.84, "electronic_permittivity": 3.4, "refractive_index_at_589_nm": 1.89, "refractive_index_at_589_nm_by_polarisation": {"along a": 1.92, "along b": 1.78, "along c": 1.97}, "birefringence_at_long_wavelengths": 0.16, "birefringence_at_589_nm": 0.189, "abbe_number": 25, "onset_of_direct_absorption_at_1_per_μm_eV": 3.52, "onset_above_band_gap_eV": 0.07, "onset_of_direct_absorption_at_10_per_μm_eV": 4.96, "direct_absorption_at_589_nm_per_μm": 0, "efficiency_of_an_ideal_solar_cell_0.5_μm_thick_by_direct_absorption_percent": 1.1}, "structure": {"cell": {"a": 3.515, "b": 12.112, "c": 9.333}, "sites": [["K", "4c", 0, 0.281, 0.25], ["Gd", "4a", 0, 0, 0], ["Ni", "4c", 0, 0.5551, 0.25], ["O", "4c", 0, 0.9649, 0.25], ["O", "8f", 0, 0.3865, 0.5603]], "relaxed_in": "r²SCAN+U (U = 2.4 eV on Ni)", "starting_structure": "a calculated one from the Open Quantum Materials Database"}, "ground_state": {"method": "r²SCAN+U", "program": "dft", "energy_above_hull_meV_per_atom": 192, "magnetic_order": "antiferromagnetic"}, "notes_on_the_results": {"notes": ["Every transition is moved up by 1.17 eV, which makes the least direct gap 3.51 eV, as in HSE06. The band gap in HSE06 is 3.45 eV, and without phonons nothing is absorbed between the two.", "The transition across r²SCAN+U's least direct gap is weak: its Kane energy 2|p|²/m is 0.06 eV, as a mean over polarisations (0.00 along a, 0.00 along b and 0.18 along c). No transition at that point up to 3.0 eV higher has a mean Kane energy of 1 eV.", "Some polarisation reaches 1 per μm at 3.51 eV, and at 3.96 eV all of them do, a spread of 0.45 eV. By axis, it is first reached at 3.77 eV along a, 3.96 eV along b and 3.51 eV along c.", "Up to 11 eV, the mean ε₂, smoothed by 0.1 eV, has peaks of 2.4 at 6.4 eV, 3.5 at 7.5 eV and 3.4 at 9.1 eV.", "The order of its spins splits polarisations that the given structure makes alike, so the spread of the onsets is unsure, and the birefringence may owe something to that order.", "The remaining notes are on the crystal's structure and ground state.", "In rougher runs, whose k-points may differ, another magnetic order lies only 0.3 meV per Gd or Ni atom above the one that is given, and has a gap in r²SCAN+U that is about 0.6 eV narrower."]}, "run_times": {"this_property": ["HSE06 single point with band energies (24 atoms, 20 k-points, bands at 8 k-points, spin-polarised): 45 s on 16 vCPUs (AMD EPYC).", "r²SCAN+U single point with independent-particle optics (24 atoms, 96 k-points, 275 bands, k·p interpolation between the k-points, spin-polarised): 2.5 min on 16 vCPUs (AMD EPYC).", "r²SCAN+U single point with independent-particle optics (24 atoms, 96 k-points, 1 k-point for the optics, 104 empty bands, spin-polarised): 61 s on 16 vCPUs (AMD EPYC).", "Together these used 69 vCPU-minutes."]}}